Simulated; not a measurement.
{"formula": "KPtSn3", "space_group": "I4mm", "property": "orbital make-up of the electronic states", "method": {"name": "r²SCAN, with Löwdin's projections of the states", "program": "our DFT code", "known_error": "In our tests on 61 crystals, our DFT code and VASP agreed within 0.05 eV on a centre and 1 point on a share nine times in ten, but another choice of orbitals often changes a share by 10 to 60% of itself, and typically moves a centre by 0.1 eV, or by 0.3 for an early metal's d and 0.7 for a metal's p."}, "notes": ["Our DFT code projects the states on free atoms' orbitals, made orthogonal by Löwdin's method, and our own script averages over energy, so counts and shares are approximate.", "A shell's centre is the mean energy of the middle 80% of its filled states, over all its element's atoms, and its marks are the means around their 10% and 90% points. Its count includes its share of the bonds, so a formally empty shell has one too.", "Energies are from the Fermi level, and states are counted down to −12 eV, or −17 for K 3p, Sn 5s and Sn 5p. A shell may have gaps between its marks, so its centre is a mean and needn't be a level. Weight in a distant band can pull a mark far out, and the centre too.", "Densities of states are of both spins, and are converged to about 5%, except beside narrow peaks and in dips. Those at the Fermi level are averaged over about 0.1 eV, so beside a steep edge they take in its tail.", "The empty d shell of K isn't projected on, though those of Ca, Sr and Ba are. So the other atoms' figures take in part of that weight, and can read up to about a fifth higher than they would beside one of those three.", "The rest of the states lies in shells that aren't named, such as most elements' outer s, or in no orbital, as between the atoms. Most metals' empty p shells aren't projected on, so their neighbours' counts and shares take in part of that weight.", "These states are calculated without spin–orbit coupling, which would split Pt 5d and Sn 5p."], "structure": {"cell": {"a": 4.882, "c": 11.265}, "sites": [["K", "2a", 0, 0, 0], ["Pt", "2a", 0, 0, 0.3548], ["Sn", "2a", 0, 0, 0.5877], ["Sn", "4b", 0, 0.5, 0.2542]], "relaxed_in": "r²SCAN", "starting_structure": "a calculated one from the Alexandria database"}, "values": {"filled_shells": {"K 3p": {"electrons_per_atom": 6.0, "centre_eV": -14.61, "lower_mark_eV": -14.6, "upper_mark_eV": -14.6}, "Pt 5d": {"electrons_per_atom": 9.1, "centre_eV": -3.36, "lower_mark_eV": -4.7, "upper_mark_eV": -1.8}, "Sn 5s": {"electrons_per_atom": 1.6, "centre_eV": -7.03, "lower_mark_eV": -9.7, "upper_mark_eV": -1.9}, "Sn 5p": {"electrons_per_atom": 2.6, "centre_eV": -2.86, "lower_mark_eV": -7.3, "upper_mark_eV": -0.5}}, "states_at_the_fermi_level_per_eV_per_atom": 0.42, "mean_states_per_eV_per_atom_in_ranges_from_the_fermi_level": {"−1.5 to 0 eV": 0.51, "−0.3 to 0 eV": 0.47, "0 to 0.3 eV": 0.35, "0 to 1.5 eV": 0.29}, "shares_at_the_fermi_level_percent": {"Sn 5p": 69, "Pt 5d": 12, "Sn 5s": 11, "the rest": 8}, "states_at_the_fermi_level_per_eV_per_atom_of_its_element": {"Pt 5d": 0.25, "Sn 5s": 0.079, "Sn 5p": 0.49}}, "ground_state": {"method": "r²SCAN", "program": "our DFT code", "energy_above_hull_meV_per_atom": 17, "magnetic_order": "none"}, "notes_on_the_results": {"notes": ["Within 1.5 eV of the Fermi level the density of states, per eV and atom and averaged over about 0.1 eV, is highest (0.58) at −1.25 eV. Within 1.5 eV of the Fermi level it is lowest (0.15) at the upper end of that range."]}, "run_times": {"this_property": ["Our DFT code, r²SCAN single point with density of states (5 atoms, 8×8×8 k-mesh, 15×15×15 k-mesh for the density of states): 90 s on 4 vCPUs (Intel Xeon)."]}}